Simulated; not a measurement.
{"formula": "ScPdPtSn", "space_group": "F-43m", "property": "orbital make-up of the electronic states", "method": {"name": "r²SCAN, with Löwdin's projections of the states", "program": "our DFT code", "known_error": "In our tests on 61 crystals, our DFT code and VASP agreed within 0.05 eV on a centre and 1 point on a share nine times in ten, but another choice of orbitals often changes a share by 10 to 60% of itself, and typically moves a centre by 0.1 eV, or by 0.3 for an early metal's d and 0.7 for a metal's p."}, "notes": ["Our DFT code projects the states on free atoms' orbitals, made orthogonal by Löwdin's method, and our own script averages over energy, so counts and shares are approximate.", "A shell's centre is the mean energy of the middle 80% of its filled states, over all its element's atoms, and its marks are the means around their 10% and 90% points. Its count includes its share of the bonds, so a formally empty shell has one too.", "Energies are from the Fermi level, and states are counted down to −12 eV, or −17 for Sc 3d, Sn 5s and Sn 5p. A shell may have gaps between its marks, so its centre is a mean and needn't be a level. Weight in a distant band can pull a mark far out, and the centre too.", "Densities of states are of both spins, and are converged to about 5%, except beside narrow peaks and in dips. Those at the Fermi level are averaged over about 0.1 eV, so beside a steep edge they take in its tail.", "The rest of the states lies in shells that aren't named, such as most elements' outer s, or in no orbital, as between the atoms. Most metals' empty p shells aren't projected on, so their neighbours' counts and shares take in part of that weight.", "The d shell of Sc is wide enough to take in part of the neighbours' states, so its weight in the filled states and at the Fermi level can be too high.", "These states are calculated without spin–orbit coupling, which would split Pt 5d and Sn 5p."], "structure": {"cell": {"a": 6.549}, "sites": [["Sc", "4a", 0, 0, 0], ["Pd", "4c", 0.25, 0.25, 0.25], ["Pt", "4d", 0.75, 0.75, 0.75], ["Sn", "4b", 0.5, 0.5, 0.5]], "relaxed_in": "r²SCAN", "starting_structure": "a calculated one from the Alexandria database"}, "values": {"filled_shells": {"Sc 3d": {"electrons_per_atom": 1.8, "centre_eV": -2.89, "lower_mark_eV": -6.1, "upper_mark_eV": -0.4}, "Pd 4d": {"electrons_per_atom": 9.4, "centre_eV": -3.42, "lower_mark_eV": -5.0, "upper_mark_eV": -1.8}, "Pt 5d": {"electrons_per_atom": 9.1, "centre_eV": -3.75, "lower_mark_eV": -5.2, "upper_mark_eV": -2.0}, "Sn 5s": {"electrons_per_atom": 1.4, "centre_eV": -8.41, "lower_mark_eV": -9.8, "upper_mark_eV": -2.4}, "Sn 5p": {"electrons_per_atom": 3.0, "centre_eV": -3.91, "lower_mark_eV": -6.2, "upper_mark_eV": -0.6}}, "states_at_the_fermi_level_per_eV_per_atom": 0.41, "mean_states_per_eV_per_atom_in_ranges_from_the_fermi_level": {"−1.5 to 0 eV": 0.52, "−0.3 to 0 eV": 0.42, "0 to 0.3 eV": 0.46, "0 to 1.5 eV": 0.37}, "shares_at_the_fermi_level_percent": {"Sc 3d": 31, "Sn 5p": 25, "Pd 4d": 17, "Pt 5d": 14, "Sn 5s": 3, "the rest": 10}, "states_at_the_fermi_level_per_eV_per_atom_of_its_element": {"Sc 3d": 0.51, "Pd 4d": 0.28, "Pt 5d": 0.23, "Sn 5s": 0.046, "Sn 5p": 0.42}}, "ground_state": {"method": "r²SCAN", "program": "our DFT code", "energy_above_hull_meV_per_atom": 21, "magnetic_order": "none"}, "notes_on_the_results": {"notes": ["Within 1.5 eV of the Fermi level the density of states, per eV and atom and averaged over about 0.1 eV, is highest (0.73) at −1.20 eV. It stays above half of that from −1.43 to +0.58 eV. Within 1.5 eV of the Fermi level it is lowest (0.21) at the lower end of that range."]}, "run_times": {"this_property": ["Our DFT code, r²SCAN single point with density of states (4 atoms, 9×9×9 k-mesh, 17×17×17 k-mesh for the density of states): 16 s on 4 vCPUs (AMD EPYC)."]}}